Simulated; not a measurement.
{"material": "amorphous Ge₂₈Se₇₂", "family": "infrared chalcogenide glasses", "design": {"base": "Se", "second": "Ge", "second_percent": 28, "third": null, "third_percent": 0, "fourth": null, "fourth_percent": 0}, "nominal_atomic_percent": {"Ge": 28.0, "Se": 72.0}, "method": "One cell of this glass, which learned potentials quenched from the melt and DFT then relaxed. One cell's values scatter about the glass's. The melts were cooled under a load, which was chosen to bring six trial glasses near their measured densities. So fast a quench leaves more disorder than a real glass has, and the composition may really crystallise or unmix. VASP then calculated the cells in r²SCAN+rVV10 at one k-point, without spin. A cell counts as relaxed if no force is over 0.15 eV/Å. A learned potential proposes how the ions follow a strain or a field, and directions in which it slides are pinned. That can leave one cell's modulus a fifth too high. The moduli are Voigt's averages, an upper bound. Neighbours are counted within 0.4 Å of the sum of their covalent radii but not across four-membered rings, and their means are over the atoms. The mean bond length averages each kind of bond's median. The formation energy is from the elements' crystals and molecules, whose runs had their own cutoff and k-meshes, with no correction. The electrons' responses are plain r²SCAN's. The spectrum is of independent electrons on a finer mesh, with the empty bands raised by HSE06's shift. Tauc's line is fitted where α is 100,000 to 400,000 per cm. The index is at 1550 nm, from that spectrum alone. The index leaves out the defects' absorption, below the Tauc gap or under 0.25 eV in r²SCAN. A nearly gapless cell's index can be a fifth from the others'.", "check_against_measurements": {"summary": "Against measurements on chalcogenide films and glasses, this method's mean error, and its root-mean-square error in a change, were: density 3% low and 4% (32 cases, and 1 with no value); Young's modulus 14% low and 20% (32 cases); index 7% high and 11% (18 cases); dielectric constant κ 4% high and 24% (8 cases, and 2 with no value); Tauc gap 22% low and 29% (27 cases). Over amorphous materials of all sorts, they were 1% high and 2% for 50 bond lengths, and 1% high and 13% for 53 coordination numbers. Between like materials the Tauc gap did no better than predicting no change. There were too few cases to judge dielectric constant κ. No formation energy or thermal conductivity was compared.", "properties": {"density": {"bar": "met", "least_change_taken_as_resolved": "10%"}, "Young's modulus": {"bar": "missed, with an error in a change of 20%, against a bar of 13% and 44% for predicting no change", "least_change_taken_as_resolved": "22%"}, "refractive index": {"bar": "missed, with an error in a change of 11%, against a bar of 3.5% and 22% for predicting no change", "least_change_taken_as_resolved": "13%"}, "mean bond length": {"bar": "missed, with an error in a change of 2.7% among films, against a bar of 2% and 22% for predicting no change", "least_change_taken_as_resolved": "4%"}, "mean coordination number": {"bar": "missed, with an error in a change of 13% (15% among films), against a bar of 10% and 69% for predicting no change", "least_change_taken_as_resolved": "17%"}}, "failed": {"Tauc gap, between like materials": "an error in a change of 29%, against a bar of 9% and 24% for predicting no change"}}, "atoms_in_the_cell": {"Ge": 28, "Se": 72}, "density_g_per_cm3": 4.26, "youngs_modulus_gpa": 17.193, "mean_coordination": 2.56, "mean_bond_length_angstrom": 2.382, "formation_energy_ev_per_atom": -0.165, "static_dielectric_constant": 8.307, "refractive_index": 2.518, "tauc_gap_ev": 1.694, "bulk_modulus_gpa": 13.717, "shear_modulus_gpa": 6.658, "electronic_dielectric_constant": 6.254, "hse06_gap_between_levels_at_gamma_ev": 1.434, "failures": [], "structure_from_the_learned_potential": {"cubic_cell_side_angstrom": 14.386, "positions_angstrom": {"Ge": [[9.459, 13.113, 5.232], [8.886, 3.273, 10.131], [5.996, 1.556, 10.971], [3.654, 10.257, 3.276], [3.891, 11.748, 11.044], [3.891, 13.516, 5.052], [10.57, 0.768, 10.588], [4.668, 6.945, 4.887], [14.341, 5.805, 10.629], [4.93, 13.393, 8.58], [0.261, 10.762, 3.534], [1.74, 4.334, 4.498], [0.123, 5.226, 13.574], [11.002, 12.422, 8.392], [5.678, 7.432, 7.699], [12.412, 13.141, 12.949], [4.763, 2.45, 14.355], [8.962, 1.785, 3.462], [11.473, 9.008, 9.073], [5.642, 8.765, 10.356], [2.375, 0.19, 12.719], [1.439, 5.029, 7.756], [2.646, 2.55, 5.946], [13.266, 4.841, 2.34], [7.926, 8.762, 0.808], [10.096, 6.223, 1.73], [7.417, 3.77, 0.891], [11.424, 10.113, 5.599]], "Se": [[10.475, 10.883, 10.11], [1.491, 13.279, 5.827], [6.936, 1.435, 0.128], [3.516, 3.907, 7.67], [4.141, 12.581, 2.895], [0.261, 6.784, 2.158], [11.406, 0.133, 5.144], [5.491, 6.453, 9.867], [6.897, 3.699, 11.38], [0.735, 3.872, 11.772], [3.33, 1.4, 1.514], [14.209, 3.423, 8.424], [12.208, 14.366, 9.075], [13.465, 0.869, 12.512], [10.182, 1.421, 1.412], [3.728, 5.285, 3.451], [7.739, 14.168, 3.965], [12.692, 4.089, 0.185], [0.927, 1.04, 6.791], [10.987, 7.248, 10.61], [0.769, 10.581, 1.205], [10.304, 2.189, 5.36], [2.716, 12.899, 9.31], [4.52, 1.412, 5.015], [13.667, 11.183, 12.464], [13.867, 9.154, 9.289], [11.273, 5.27, 3.556], [10.835, 2.937, 11.465], [8.167, 7.268, 2.631], [0.187, 13.167, 3.805], [12.665, 5.182, 9.069], [7.221, 10.94, 1.618], [2.01, 10.016, 4.958], [12.469, 12.812, 0.962], [7.093, 9.424, 12.104], [8.429, 12.326, 0.238], [3.506, 7.737, 6.785], [0.755, 0.124, 10.987], [14.197, 11.287, 10.15], [3.823, 2.136, 12.113], [11.432, 7.958, 0.84], [8.672, 1.115, 9.208], [1.809, 5.661, 0.78], [0.638, 6.001, 5.734], [13.894, 7.231, 12.446], [6.661, 6.165, 5.968], [9.704, 10.986, 4.213], [8.777, 6.682, 10.017], [10.255, 13.398, 1.655], [1.336, 1.191, 0.217], [6.599, 9.537, 8.342], [5.303, 12.284, 6.507], [9.04, 4.937, 8.457], [8.827, 12.658, 7.47], [5.545, 8.95, 3.805], [2.817, 9.376, 1.254], [1.752, 6.675, 9.381], [6.108, 8.077, 13.807], [5.347, 1.327, 8.663], [12.936, 9.186, 4.03], [10.147, 13.498, 12.271], [9.413, 4.66, 0.013], [5.336, 4.739, 0.217], [3.417, 12.521, 13.233], [12.624, 11.739, 6.803], [6.774, 14.214, 12.387], [9.794, 8.655, 13.703], [10.613, 8.345, 6.948], [7.395, 3.56, 3.268], [6.177, 12.305, 10.346], [0.187, 3.087, 3.219], [3.441, 9.444, 10.944]]}}, "structure_relaxed_by_dft": {"cubic_cell_side_angstrom": 14.437, "positions_angstrom": {"Ge": [[9.693, 13.375, 5.118], [8.902, 2.902, 10.098], [6.014, 1.445, 11.208], [3.678, 10.481, 3.302], [4.022, 11.819, 11.276], [3.914, 13.719, 5.107], [10.711, 0.463, 10.631], [4.489, 7.151, 4.97], [14.065, 5.66, 10.608], [4.921, 13.383, 8.709], [0.115, 10.536, 3.041], [1.8, 4.407, 4.586], [14.247, 5.034, 13.537], [11.222, 12.383, 8.252], [5.4, 7.473, 7.856], [12.553, 12.687, 13.045], [4.945, 2.717, 14.419], [8.955, 2.15, 3.789], [11.201, 8.939, 8.745], [5.629, 8.674, 10.652], [2.509, 0.263, 12.95], [1.339, 5.011, 7.828], [2.877, 2.66, 6.012], [13.281, 4.735, 2.396], [8.268, 9.35, 1.047], [10.223, 6.533, 1.787], [7.389, 4.103, 1.222], [11.526, 10.237, 5.38]], "Se": [[10.494, 10.85, 9.929], [1.562, 13.733, 5.519], [7.166, 1.906, 0.188], [3.498, 4.03, 7.837], [4.31, 12.765, 2.948], [0.084, 6.733, 2.002], [11.594, 0.397, 5.12], [5.12, 6.441, 9.979], [6.944, 3.648, 11.203], [0.382, 3.679, 11.703], [3.587, 1.532, 1.546], [14.08, 3.378, 8.271], [12.403, 14.287, 9.079], [13.5, 0.457, 12.912], [10.115, 1.895, 1.712], [3.574, 5.58, 3.41], [7.814, 0.075, 4.205], [12.647, 3.807, 0.324], [1.642, 0.972, 7.157], [10.524, 7.182, 10.227], [0.976, 10.028, 0.858], [10.443, 2.367, 5.655], [2.737, 12.931, 9.587], [4.747, 1.534, 5.061], [13.818, 10.829, 12.239], [13.582, 8.798, 9.095], [11.309, 5.356, 3.569], [10.848, 2.662, 11.489], [8.675, 7.941, 2.926], [13.638, 12.683, 2.505], [12.535, 5.081, 8.894], [7.401, 11.5, 1.739], [1.788, 10.401, 4.724], [12.328, 11.588, 0.815], [7.5, 8.78, 12.107], [8.688, 12.948, 0.417], [3.294, 7.952, 6.851], [0.782, 14.429, 11.325], [14.237, 10.885, 9.906], [3.844, 2.259, 12.235], [11.738, 8.074, 0.762], [8.729, 0.679, 9.332], [1.599, 5.722, 0.516], [0.595, 6.031, 5.797], [13.316, 6.941, 12.435], [6.42, 6.277, 6.094], [10.117, 11.387, 3.872], [8.532, 6.285, 9.332], [10.455, 14.017, 1.634], [1.528, 1.27, 0.422], [6.483, 9.454, 8.574], [5.238, 12.384, 6.576], [9.111, 4.321, 8.183], [9.088, 12.526, 7.251], [5.506, 9.118, 3.976], [3.126, 9.249, 1.366], [1.563, 6.565, 9.571], [6.507, 8.317, 14.214], [5.42, 1.25, 8.874], [13.029, 8.969, 4.06], [10.331, 13.185, 12.258], [9.187, 5.243, 0.115], [5.317, 5.038, 0.345], [3.563, 12.651, 13.456], [12.878, 11.648, 6.72], [6.778, 14.342, 12.679], [10.154, 9.339, 13.973], [10.329, 8.549, 6.57], [7.562, 4.078, 3.661], [6.185, 12.177, 10.32], [0.277, 3.085, 3.33], [3.563, 9.51, 11.477]]}}, "run_times": ["melt and quench on a learned NEP in LAMMPS, and an anneal on PET-MAD-S 1.6, 6 runs (100 atoms): 864 to 1,158 s each on 4 vCPUs (AMD EPYC).", "r²SCAN+rVV10 relaxation in VASP, 6 runs (100 atoms): 615 to 1,550 s each on 16 vCPUs (AMD EPYC).", "r²SCAN response to a field in VASP, 4 runs (100 atoms): 1,996 to 2,780 s each on 16 vCPUs (AMD EPYC).", "r²SCAN+rVV10 force constants in VASP, 4 runs (100 atoms): 404 to 730 s each on 16 vCPUs (AMD EPYC, Intel Xeon).", "r²SCAN+rVV10 elastic constants in VASP, 6 runs (100 atoms): 612 to 1,128 s each on 16 vCPUs (AMD EPYC, Intel Xeon).", "HSE06 levels in VASP, 4 runs (100 atoms): 145 to 221 s each on 16 vCPUs (AMD EPYC, Intel Xeon).", "r²SCAN optical spectrum in VASP, 4 runs (100 atoms): 392 to 854 s each on 16 vCPUs (AMD EPYC, Intel Xeon)."]}